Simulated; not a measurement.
{"formula": "SrLaPd2", "space_group": "Amm2", "property": "orbital make-up of the electronic states", "method": {"name": "r²SCAN, with Löwdin's projections of the states", "program": "our DFT code", "known_error": "In our tests on 61 crystals, our DFT code and VASP agreed within 0.05 eV on a centre and 1 point on a share nine times in ten, but another choice of orbitals often changes a share by 10 to 60% of itself, and typically moves a centre by 0.1 eV, or by 0.3 for an early metal's d and 0.7 for a metal's p."}, "notes": ["Our DFT code projects the states on free atoms' orbitals, made orthogonal by Löwdin's method, and our own script averages over energy, so counts and shares are approximate.", "A shell's centre is the mean energy of the middle 80% of its filled states, over all its element's atoms, and its marks are the means around their 10% and 90% points. Its count includes its share of the bonds, so a formally empty shell has one too.", "Energies are from the Fermi level, and states are counted down to −12 eV, or −17 for La 5d. A shell may have gaps between its marks, so its centre is a mean and needn't be a level. Weight in a distant band can pull a mark far out, and the centre too.", "Densities of states are of both spins, and are converged to about 5%, except beside narrow peaks and in dips. Those at the Fermi level are averaged over about 0.1 eV, so beside a steep edge they take in its tail.", "The rest of the states lies in shells that aren't named, such as most elements' outer s, or in no orbital, as between the atoms. Most metals' empty p shells aren't projected on, so their neighbours' counts and shares take in part of that weight.", "The empty d shell of Sr is projected on for the shares, and not for the counts.", "The d shells of Sr and La are wide enough to take in part of the neighbours' states, so their weight in the filled states and at the Fermi level can be too high.", "The f shell of La is empty in the free atom, so its count is mixed in from other states, and its weight in the filled states and at the Fermi level depends much on the projection."], "values": {"filled_shells": {"La 5d": {"electrons_per_atom": 2.1, "centre_eV": -2.25, "lower_mark_eV": -3.9, "upper_mark_eV": -0.3}, "La 4f": {"electrons_per_atom": 0.2, "centre_eV": -2.36, "lower_mark_eV": -3.8, "upper_mark_eV": -0.3}, "Pd 4d": {"electrons_per_atom": 9.4, "centre_eV": -3.09, "lower_mark_eV": -3.8, "upper_mark_eV": -2.2}}, "states_at_the_fermi_level_per_eV_per_atom": 0.61, "mean_states_per_eV_per_atom_in_ranges_from_the_fermi_level": {"−1.5 to 0 eV": 0.44, "−0.3 to 0 eV": 0.45, "0 to 0.3 eV": 0.74, "0 to 1.5 eV": 0.94}, "shares_at_the_fermi_level_percent": {"La 5d": 41, "Sr 4d": 21, "Pd 4d": 8, "La 4f": 4, "the rest": 27}, "states_at_the_fermi_level_per_eV_per_atom_of_its_element": {"Sr 4d": 0.5, "La 5d": 1.0, "La 4f": 0.085, "Pd 4d": 0.095}}, "structure": {"cell": {"a": 4.565, "b": 4.048, "c": 11.432}, "sites": [["Sr", "2a", 0, 0, 0], ["La", "2b", 0.5, 0, 0.2703], ["Pd", "2a", 0, 0, 0.7239], ["Pd", "2b", 0.5, 0, 0.567]], "relaxed_in": "r²SCAN", "starting_structure": "a calculated one from the Open Quantum Materials Database"}, "ground_state": {"method": "r²SCAN", "program": "our DFT code", "energy_above_hull_meV_per_atom": 28, "magnetic_order": "none"}, "notes_on_the_results": {"notes": ["Within 1.5 eV of the Fermi level the density of states, per eV and atom and averaged over about 0.1 eV, is highest (1.39) at +1.30 eV. Within 1.5 eV of the Fermi level it is lowest (0.046) at −0.80 eV.", "The remaining notes are on the crystal's structure and ground state.", "The crystal lies 28 meV per atom above another structure of this formula, one built by analogy with a form of LaThPd₂, in space group P2_1/m."]}, "run_times": {"this_property": ["Our DFT code, r²SCAN single point with density of states, 2 runs (4 atoms, 648 k-points, 4,335-point k-mesh for the density of states): 39 to 55 s each on 16 vCPUs (Intel Xeon).", "Of these, the runs added for the analysis of the shells (methods run: r²SCAN) used 15 vCPU-minutes.", "Of these, the runs added for the analysis of the Fermi level (methods run: r²SCAN) used 10 vCPU-minutes.", "A calculation may also rest on runs that weren't added for it."]}}